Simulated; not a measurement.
{"subject": "A step of wet etching: the Ge–Si bond of GeH₂–Si on an edge of a ten-atom cage cut from silicon and capped with H, as on a (100) face, with Si elsewhere, attacked in water by HO₂⁻, as an oxidant, with 3 further water molecules", "context": "The cluster is a free molecule that stands for one site of SiGe, with no lattice to hold it. The etchant is met in the SC-1 clean. Clusters and etchants are crossed systematically, so this needn't be a workable etch, and one step's rate isn't a film's etch rate.", "cluster_smiles": "[SiH2]1[SiH]2[SiH2][SiH]3[SiH2][SiH]1[SiH2][SiH:2]([SiH2]2)[GeH2:1]3", "etchant_smiles": "[O-:3][OH:4]", "numbered_atoms": "1 is the centre, 2 leaves it, and 3 or an atom like it attacks, and parts from 4. Protons on N, O, S and halogens are free to move, so the names are of the starting forms.", "total_charge": -1, "method": {"search": "A learned potential (OrbMol-v2), with a correction for the solvent that we fitted to DFT, searched at random for the complexes, intermediates and saddles, with protons passing directly or by way of the other molecules. It kept only paths on which the named etchant breaks the named bond, though a water may bind the centre too, and which leave the cluster's other bonds whole. So an attack by another of the molecules, on another bond or on a capping group may be faster. Most of that search ran on a quicker network that we taught to copy the potential, which then refined the lowest. All structures are closed shells, so no path by way of radicals, or of the solid's own electrons and holes, was searched.", "structures_and_vibrations": "B3LYP-D4 in PySCF, in a C-PCM continuum of water with SMD's radii (but at least 2 Å for metals), then converged the lowest candidates, followed each saddle downhill to both its ends by relaxations in short steps, and gave the vibrations, by differences of its forces. Its basis is def2-SVP on H to F, and def2-TZVP on heavier atoms without the main groups' f functions, with diffuse functions on N, chalcogens and halogens. Every structure, vibration and energy here is from DFT or beyond. ", "energies": "Final energies are single points by PySCF, in the def2-TZVPD basis with density fitting, in SMD's continuum of water at 25 °C, with SMD18's radii for Br and I and at least 2 Å for each metal. Elements past Kr have def2's scalar-relativistic core potentials, and there is no other relativity, no spin–orbit coupling and no counterpoise correction. The second continuum is C-PCM, with 1.2 times the van der Waals radii (1.32 Å for H, and at least 2.4 Å for metals) and no surface tensions. The values in a vacuum are on the same structures. There most ions with two or more negative charges don't bind their last electrons, which only the basis holds in.", "charges_and_bond_orders": "Charges, Wiberg's bond orders (both in intrinsic atomic orbitals) and frontier levels are ωB97M-V's in SMD. Atoms are numbered by their lines in that point's own structure, and angles are in degrees.", "free_energies": "A free energy adds to each method's energy the zero-point and thermal terms of a rigid rotor and harmonic oscillator, with Grimme's free-rotor entropy for soft modes, at 1 mol/L. Each state is the lowest arrangement that was found for it, with no symmetry number or entropy of conformers, so values are for one bond. Changes of conformer and of hydrogen bonds, the moves of protons away from an intermediate's centre or within the reactants' and products' complexes, and a metal's uptake of water are all taken to be fast.", "barriers_and_rates": "The barrier is the largest rise in free energy along the path, from the separate reactants, their complex, or any intermediate that is reached before that rise's top. B3LYP-D4, with estimated thermal terms, judges which minima off the path are so reached. But where such a minimum seemed deep enough to raise the barrier, and its way in lay within about 30 kJ/mol of that top, ωB97M-V at 25 °C settles it for all methods. Every method's barrier is along the path that is lowest by ωB97M-V, which needn't be its own lowest. Rates are Eyring's, with no tunnelling or recrossing. The continuum is that of pure water at 25 °C at every temperature, which is a rough stand-in for a hot or concentrated bath, and its own entropy is counted in the energy. Bringing molecules together costs a gas's entropy here, so a barrier from the separate reactants probably grows too fast with temperature, by roughly 15 kJ/mol in 100 K, and these rates give no reliable activation energy."}, "known_errors": "These calculations missed their check against measurements, in every method. On 31 measured rates of molecules in water, ωB97M-V's barriers are 13 kJ/mol (17%) off on average, which is over a hundredfold in rate. It orders 49 of 53 clearly different pairs of molecules' rates rightly, but its differences are about as far off as the measured ones are large. Against 19 etch rates of Si, Ge and their compounds, each taken as one site's barrier, it's 27 kJ/mol (30%) off, and orders only 16 of 21 clear pairs rightly, so it doesn't predict selectivities. Its 22 activation energies are 30 kJ/mol (51%) too low on average. No molecule tested an oxidation, fluoride's attack on Si, or any bond of Si or Ge but Si–O, and nothing tested HfO₂, ZrO₂, a low-k film or any III–V compound but AlN. For bonds of Ge, ωB97M-V rightly makes SiGe slower than Si in TMAH, but with a barrier 40 kJ/mol (46%) too high. That of Ge in H₂O₂ is 57 (83%) too high, which wrongly makes it slower than Si there, though it really etches far faster. In our oxidations by peroxides, ωB97M-V is on average 14 kJ/mol (about 12% of the barrier) above CCSD(T) at 100 highest saddles whose O–O is over 1.7 Å, by up to 49, but on average level with it at 292 shorter ones. So a barrier with a long O–O is probably too high, and its choice between two mechanisms with unlike O–O lengths is unreliable. The products' complex is the lowest oxidised form that was found, which may lie further steps beyond the last saddle. In our own tests, three new searches in place of the one, with an earlier and less thorough way of following them up, moved 102 barriers by 4 kJ/mol (6%) on average, 13 of them by over 10, and by at most 26. Converging and vibrating the structures again in a triple-zeta basis on every atom moved 21 smaller cases' barriers by 1.2 kJ/mol (1.4%) on average, and by at most 4. The forces leave out the grid's response. Adding it, on a finer grid, moved 34 structures' free energies by 0.3 kJ/mol on average (0.4% of a typical barrier), and by at most 3.", "separate_reactants": {"about": "The zero of every level is the cluster alone at 1 mol/L, and the etchant together with its waters at 1 mol/L, each in the continuum. The etchant's waters are arranged as in a further search, for forms with fewer hydrogen bonds, whose softer vibrations lower the free energy. ", "cluster": {"centre": "Ge10", "centre's_charge": 0.1, "centre's_neighbours": [{"atoms": "Ge10–Si8", "group": "SiH(Si)(Si), which leaves", "length_ang": 2.396, "bond_order": 0.99, "charge": 0.07}, {"atoms": "Ge10–Si4", "group": "SiH(Si)(Si)", "length_ang": 2.396, "bond_order": 0.99, "charge": 0.07, "angle_from_the_leaving_atom": 109}, {"atoms": "Ge10–H25", "group": "H", "length_ang": 1.546, "bond_order": 0.97, "charge": -0.06, "angle_from_the_leaving_atom": 110}, {"atoms": "Ge10–H26", "group": "H", "length_ang": 1.546, "bond_order": 0.97, "charge": -0.06, "angle_from_the_leaving_atom": 110}], "highest_filled_eV": -9.347, "lowest_empty_eV": 0.428}, "etchant_with_its_waters": {"molecules": "HO₂⁻ + 3 H₂O", "highest_filled_eV": -8.871, "imaginary_modes_counted_as_real_per_cm": ["54i"]}}, "mechanism": "oxidation in several steps", "lowest_path_found": [{"point": "the reactants' complex", "molecules": "GeSi₉H₁₆ + HO₂⁻ + 3 H₂O", "free_energy_at_25_C_kJ_per_mol": {"ωB97M-V": 39.6, "r²SCAN-D4": 38.3, "ωB97M-V in C-PCM": 45.1}, "energy_without_thermal_terms_by_ωB97M-V_kJ_per_mol": -29.3, "centre": "Ge10", "centre's_charge": 0.1, "centre's_neighbours": [{"atoms": "Ge10–Si8", "group": "SiH(Si)(Si), which leaves", "length_ang": 2.395, "bond_order": 0.99, "charge": 0.07}, {"atoms": "Ge10–Si4", "group": "SiH(Si)(Si)", "length_ang": 2.394, "bond_order": 0.99, "charge": 0.07, "angle_from_the_leaving_atom": 109}, {"atoms": "Ge10–H30", "group": "H", "length_ang": 1.543, "bond_order": 0.96, "charge": -0.06, "angle_from_the_leaving_atom": 113}, {"atoms": "Ge10–H31", "group": "H", "length_ang": 1.55, "bond_order": 0.96, "charge": -0.07, "angle_from_the_leaving_atom": 107}]}, {"point": "saddle 1", "what": "Between the two ends of its descents, Si8–O11 forms.", "unstable_mode_per_cm": "69i", "that_mode_mostly_changes": ["Si8–O11"], "free_energy_at_25_C_kJ_per_mol": {"ωB97M-V": 48.9, "PBE0-D3(BJ)": 52.1, "r²SCAN-D4": 47.4, "ωB97M-V in C-PCM": 47.7}, "energy_without_thermal_terms_by_ωB97M-V_kJ_per_mol": -23.2, "centre": "Ge10", "centre's_charge": 0.09, "centre's_neighbours": [{"atoms": "Ge10–Si8", "group": "SiH(Si)(Si), which leaves", "length_ang": 2.393, "bond_order": 0.97, "charge": 0.19}, {"atoms": "Ge10–Si4", "group": "SiH(Si)(Si)", "length_ang": 2.398, "bond_order": 0.98, "charge": 0.07, "angle_from_the_leaving_atom": 111}, {"atoms": "Ge10–H30", "group": "H", "length_ang": 1.541, "bond_order": 0.96, "charge": -0.06, "angle_from_the_leaving_atom": 114}, {"atoms": "Ge10–H31", "group": "H", "length_ang": 1.55, "bond_order": 0.96, "charge": -0.07, "angle_from_the_leaving_atom": 108}], "other_changing_bonds": [{"atoms": "Si8–O11", "length_ang": 2.525, "bond_order": 0.1}]}, {"point": "intermediate 1", "what": "an intermediate with the bond whole", "molecules": "GeSi₉H₁₇O₂⁻ + 3 H₂O", "free_energy_at_25_C_kJ_per_mol": {"ωB97M-V": 22.8, "PBE0-D3(BJ)": 29.2, "r²SCAN-D4": 23.3, "ωB97M-V in C-PCM": 14.7}, "energy_without_thermal_terms_by_ωB97M-V_kJ_per_mol": -53.2, "centre": "Ge10", "centre's_charge": -0.25, "centre's_neighbours": [{"atoms": "Ge10–Si8", "group": "SiH(O)(Si)(Si), which leaves", "length_ang": 2.872, "bond_order": 0.43, "charge": 0.52}, {"atoms": "Ge10–Si4", "group": "SiH(Si)(Si)", "length_ang": 2.425, "bond_order": 0.99, "charge": 0.05, "angle_from_the_leaving_atom": 123}, {"atoms": "Ge10–H30", "group": "H", "length_ang": 1.586, "bond_order": 0.96, "charge": -0.11, "angle_from_the_leaving_atom": 115}, {"atoms": "Ge10–H31", "group": "H", "length_ang": 1.585, "bond_order": 0.96, "charge": -0.11, "angle_from_the_leaving_atom": 115}]}, {"point": "saddle 2", "what": "Between the two ends of its descents, Ge10–O12 forms, Ge10–Si8 breaks and O11–O12 breaks.", "unstable_mode_per_cm": "394i", "that_mode_mostly_changes": ["O11–O12", "Ge10–O12"], "free_energy_at_25_C_kJ_per_mol": {"ωB97M-V": 69.7, "PBE0-D3(BJ)": 64.8, "r²SCAN-D4": 34.1, "ωB97M-V in C-PCM": 57.5}, "energy_without_thermal_terms_by_ωB97M-V_kJ_per_mol": 6.2, "centre": "Ge10", "centre's_charge": -0.17, "centre's_neighbours": [{"atoms": "Ge10–Si8", "group": "SiH(O)(Si)(Si), which leaves", "length_ang": 2.892, "bond_order": 0.33, "charge": 0.58}, {"atoms": "Ge10–Si4", "group": "SiH(Si)(Si)", "length_ang": 2.43, "bond_order": 0.96, "charge": 0.05, "angle_from_the_leaving_atom": 118}, {"atoms": "Ge10–O12", "group": "O(O)(Si)", "length_ang": 2.616, "bond_order": 0.16, "charge": -0.56, "hydrogen_bonds_accepted": 1, "angle_from_the_leaving_atom": 36}, {"atoms": "Ge10–H30", "group": "H", "length_ang": 1.576, "bond_order": 0.96, "charge": -0.11, "angle_from_the_leaving_atom": 117}, {"atoms": "Ge10–H31", "group": "H", "length_ang": 1.577, "bond_order": 0.96, "charge": -0.11, "angle_from_the_leaving_atom": 115}], "other_changing_bonds": [{"atoms": "O11–O12", "length_ang": 1.624, "bond_order": 0.84}]}, {"point": "the products' complex", "molecules": "GeSi₉H₁₇O₂⁻ + 3 H₂O", "free_energy_at_25_C_kJ_per_mol": {"ωB97M-V": -371.7, "PBE0-D3(BJ)": -354.7, "r²SCAN-D4": -371.2, "ωB97M-V in C-PCM": -372.1}, "energy_without_thermal_terms_by_ωB97M-V_kJ_per_mol": -445.9, "centre": "Ge10", "centre's_charge": 0.68, "centre's_neighbours": [{"atoms": "Ge10–Si8", "group": "SiH(O)(Si)(Si), which leaves", "length_ang": 4.794, "bond_order": 0, "charge": 0.75}, {"atoms": "Ge10–Si4", "group": "SiH(Si)(Si)", "length_ang": 2.396, "bond_order": 0.96, "charge": 0.03}, {"atoms": "Ge10–O12", "group": "OH", "length_ang": 1.82, "bond_order": 0.76, "charge": -0.88, "hydrogen_bonds_accepted": 1}, {"atoms": "Ge10–H30", "group": "H", "length_ang": 1.544, "bond_order": 0.95, "charge": -0.09}, {"atoms": "Ge10–H31", "group": "H", "length_ang": 1.546, "bond_order": 0.93, "charge": -0.11}]}], "barrier": {"at_25_C_kJ_per_mol": {"ωB97M-V": 69.7, "PBE0-D3(BJ)": 64.8, "r²SCAN-D4": 47.4, "LC-ωPBE-D3(BJ)": 108.5, "ωB97M-V in C-PCM": 57.5}, "range_over_the_methods_kJ_per_mol": 61.1, "that_range_as_percent_of_ωB97M-V's_barrier": 88, "by_ωB97M-V_it_runs": "from the separate reactants to saddle 2", "its_parts_by_ωB97M-V_kJ_per_mol": {"energy_in_a_vacuum": -99.8, "the_continuum": 106.0, "zero_point_energy": 5.6, "thermal_enthalpy": -0.7, "minus_T_times_entropy": 58.7}, "the_same_rise_by_the_structures'_B3LYP-D4_kJ_per_mol": 68.2}, "rates": [{"celsius": 25, "barrier_by_ωB97M-V_kJ_per_mol": 69.7, "log10_of_the_rate_per_second_with_1_mol_per_L_of_etchant": {"ωB97M-V": 0.6, "PBE0-D3(BJ)": 1.4, "r²SCAN-D4": 4.5, "LC-ωPBE-D3(BJ)": -6.2, "ωB97M-V in C-PCM": 2.7}, "log10_of_the_dilute_rate_constant_from_the_separate_reactants_by_ωB97M-V_L_per_mol_s": 0.6}, {"celsius": 80, "barrier_by_ωB97M-V_kJ_per_mol": 80.5, "log10_of_the_rate_per_second_with_1_mol_per_L_of_etchant": {"ωB97M-V": 1.0, "PBE0-D3(BJ)": 1.7, "r²SCAN-D4": 4.1, "LC-ωPBE-D3(BJ)": -4.8, "ωB97M-V in C-PCM": 2.8}}], "net_reaction": {"about": "That bond's reaction with the neutral reagent, between separate molecules in the continuum with no explicit water, each at 1 mol/L but for water, which is pure. The path's own products may differ from these, as by taking up water. Against eight measured equilibria, ωB97M-V's net reactions are 28 kJ/mol (109%) too favourable for the four in which HF replaces a borate's OH, and 6 (47%) off on average for the rest.", "smiles": "OO + [SiH2]1[SiH]2[SiH2][SiH]3[SiH2][SiH]1[SiH2][SiH]([SiH2]2)[GeH2]3 >> O + [O]1[GeH2][SiH]2[SiH2][SiH]3[SiH2][SiH]1[SiH2][SiH]([SiH2]3)[SiH2]2", "free_energy_at_25_C_kJ_per_mol": {"ωB97M-V": -392.1, "PBE0-D3(BJ)": -371.4, "r²SCAN-D4": -383.9, "ωB97M-V in C-PCM": -390.8}, "energy_without_thermal_terms_by_ωB97M-V_kJ_per_mol": -405.0}, "starts_in_the_search": 8947, "series": ["MH₂–M′ in a ten-atom cage, as on a (100) face, in which what changes is the elements", "GeH₂–Si on an edge of a ten-atom cage cut from silicon and capped with H, as on a (100) face, with Si elsewhere with each etchant"], "structures_ang": {"the separate cluster": ["Si -1.157 -1.137 -2.160", "Si 0.671 -2.024 -0.984", "Si 0.040 -2.414 1.244", "Si -0.646 -0.408 2.247", "Si -2.456 0.486 1.051", "Si -1.829 0.885 -1.177", "Si -0.043 2.409 -1.254", "Si 1.802 1.543 -0.092", "Si 2.450 -0.494 -1.059", "Ge 1.169 1.155 2.187", "H -0.777 -0.907 -3.582", "H -2.287 -2.108 -2.142", "H 1.094 -3.309 -1.613", "H 1.189 -2.989 1.999", "H -1.069 -3.408 1.279", "H -1.052 -0.662 3.660", "H -2.900 1.759 1.685", "H -3.605 -0.462 1.080", "H -2.992 1.444 -1.928", "H 0.325 2.670 -2.674", "H -0.459 3.704 -0.647", "H 2.934 2.512 -0.148", "H 3.623 -1.048 -0.326", "H 2.860 -0.278 -2.475", "H 0.742 2.484 2.850", "H 2.373 0.596 2.980"], "the reactants' complex": ["Si 2.569 -2.340 1.225", "Si 0.386 -1.517 1.507", "Si -0.651 -1.655 -0.593", "Si 0.412 -0.227 -2.120", "Si 2.601 -1.035 -2.385", "Si 3.722 -0.998 -0.320", "Si 3.823 1.199 0.505", "Si 1.652 2.042 0.808", "Si 0.578 0.657 2.368", "Ge 0.618 2.032 -1.352", "O -2.373 1.103 0.317", "O -2.624 2.480 0.748", "O -3.754 0.793 -1.821", "O -5.299 -0.978 -0.267", "O -3.688 -0.374 1.967", "H 2.526 -3.746 0.734", "H 3.296 -2.336 2.526", "H -0.341 -2.382 2.482", "H -2.115 -1.437 -0.522", "H -0.439 -3.050 -1.084", "H -0.296 -0.261 -3.433", "H 2.577 -2.432 -2.906", "H 3.345 -0.199 -3.368", "H 5.108 -1.522 -0.501", "H 4.575 2.059 -0.451", "H 4.564 1.205 1.798", "H 1.732 3.437 1.331", "H -0.727 1.211 2.807", "H 1.455 0.581 3.573", "H -0.724 2.793 -1.368", "H 1.564 2.780 -2.325", "H -1.898 2.968 0.323", "H -3.166 0.936 -0.988", "H -3.178 0.354 -2.463", "H -4.791 -0.858 0.567", "H -4.816 -0.406 -0.905", "H -3.123 0.218 1.350", "H -3.102 -1.096 2.237"], "saddle 1": ["Si 0.958 -3.985 0.307", "Si 1.812 -2.085 -0.773", "Si 2.645 -0.593 0.834", "Si 0.970 -0.028 2.374", "Si 0.102 -1.965 3.368", "Si -0.814 -3.330 1.696", "Si -2.407 -2.121 0.459", "Si -1.558 -0.179 -0.646", "Si 0.062 -1.147 -2.029", "Ge -0.790 1.116 1.215", "O -0.815 1.938 -1.804", "O -1.130 1.942 -3.230", "O 0.692 5.167 -0.819", "O 1.675 2.671 -1.669", "O -1.941 4.158 -1.020", "H 0.487 -4.959 -0.718", "H 2.024 -4.653 1.107", "H 2.917 -2.484 -1.694", "H 3.808 -1.213 1.530", "H 3.142 0.645 0.166", "H 1.545 0.869 3.420", "H -0.945 -1.580 4.357", "H 1.169 -2.697 4.108", "H -1.420 -4.541 2.327", "H -3.508 -1.764 1.408", "H -3.012 -3.076 -0.521", "H -2.788 0.293 -1.333", "H 0.630 -0.219 -3.047", "H -0.564 -2.271 -2.788", "H -0.287 2.525 0.843", "H -1.970 1.301 2.203", "H -0.523 1.267 -3.584", "H -0.259 4.918 -0.839", "H 1.144 4.334 -1.082", "H 0.715 2.336 -1.711", "H 2.097 2.150 -0.970", "H -2.317 3.994 -0.142", "H -1.544 3.268 -1.302"], "intermediate 1": ["Si -2.264 0.384 0.788", "Si -1.460 -1.677 0.014", "Si -2.351 -2.082 -2.119", "Si -1.563 -0.423 -3.573", "Si -2.541 1.571 -2.835", "Si -1.668 2.079 -0.716", "Si 0.669 2.340 -0.752", "Si 1.884 0.342 -0.547", "Si 0.892 -1.711 -0.015", "Ge 0.816 -0.196 -3.158", "O 2.587 0.821 1.036", "O 3.662 -0.084 1.423", "O 0.246 -0.908 4.060", "O 2.891 -1.475 3.609", "O 0.988 1.535 3.146", "H -3.750 0.324 0.905", "H -1.730 0.685 2.145", "H -1.920 -2.746 0.953", "H -1.910 -3.436 -2.567", "H -3.841 -2.126 -2.033", "H -2.057 -0.720 -4.956", "H -2.221 2.698 -3.762", "H -4.030 1.504 -2.744", "H -2.252 3.369 -0.236", "H 0.992 3.309 0.342", "H 1.067 3.016 -2.019", "H 3.160 0.248 -1.305", "H 1.313 -2.201 1.332", "H 1.330 -2.761 -0.980", "H 1.210 0.848 -4.285", "H 1.369 -1.519 -3.836", "H 3.297 -0.556 2.222", "H 1.928 -1.351 3.804", "H -0.326 -1.346 3.412", "H 3.350 -1.134 4.392", "H 0.277 2.073 2.767", "H 1.569 1.297 2.381", "H 0.388 0.007 3.706"], "saddle 2": ["Si -0.810 3.723 -1.962", "Si -2.247 2.577 -0.507", "Si -3.257 0.801 -1.657", "Si -1.597 -0.692 -2.357", "Si -0.254 0.461 -3.886", "Si 0.806 2.235 -2.780", "Si 2.148 1.491 -1.000", "Si 1.066 0.876 0.996", "Si -1.042 1.850 1.377", "Ge -0.245 -1.275 -0.424", "O 2.470 -0.747 2.754", "O 1.363 -0.728 1.566", "O -0.489 -1.878 3.271", "O 3.084 -3.421 2.362", "O 0.669 -4.356 3.253", "H -1.585 4.314 -3.091", "H -0.147 4.849 -1.243", "H -3.307 3.520 -0.035", "H -4.223 0.122 -0.744", "H -4.048 1.344 -2.800", "H -2.248 -1.844 -3.059", "H 0.788 -0.442 -4.457", "H -1.041 0.998 -5.035", "H 1.687 2.959 -3.746", "H 3.132 2.586 -0.730", "H 2.958 0.330 -1.476", "H 1.898 1.605 2.024", "H -0.916 3.041 2.278", "H -1.894 0.875 2.122", "H -1.245 -2.171 0.401", "H 0.725 -2.369 -1.016", "H 3.123 -3.597 1.410", "H -1.326 -1.918 2.784", "H 0.129 -1.430 2.646", "H 2.232 -3.827 2.663", "H 2.731 -1.691 2.617", "H 0.721 -4.681 4.165", "H 0.194 -3.489 3.313"], "the products' complex": ["Si -3.777 -0.245 1.025", "Si -2.179 1.168 2.001", "Si -0.495 -0.127 3.006", "Si 0.245 -2.042 1.855", "Si -1.338 -3.034 0.430", "Si -2.750 -1.514 -0.660", "Si -1.734 -0.121 -2.258", "Si -0.378 1.646 -1.457", "Si -1.501 2.680 0.340", "Ge 2.262 -1.796 0.586", "O 1.121 1.190 -1.062", "O 1.857 -1.298 -1.117", "O 3.178 2.048 -2.483", "O 4.046 -0.627 -2.675", "O 2.248 2.102 1.160", "H -4.884 0.578 0.460", "H -4.370 -1.158 2.044", "H -2.826 1.928 3.114", "H 0.679 0.713 3.371", "H -1.078 -0.629 4.285", "H 0.581 -3.045 2.911", "H -2.208 -3.931 1.244", "H -0.618 -3.893 -0.551", "H -3.796 -2.327 -1.353", "H -2.868 0.482 -3.023", "H -0.980 -0.976 -3.222", "H -0.383 2.647 -2.578", "H -2.754 3.328 -0.154", "H -0.670 3.758 0.953", "H 2.957 -3.162 0.403", "H 3.270 -0.771 1.155", "H 1.531 -0.341 -1.116", "H 3.709 2.592 -1.883", "H 2.383 1.762 -1.938", "H 3.307 -0.980 -2.125", "H 3.868 0.340 -2.669", "H 1.813 1.743 0.334", "H 2.530 1.312 1.645"]}, "run_times": ["search by a learned potential (OrbMol-v2) plus a model of solvation (38 atoms): 807 s on 32 vCPUs (AMD EPYC).", "convergence of saddles, with the descents to their ends, by B3LYP-D4 in C-PCM water, in PySCF, 2 runs (38 atoms): 1,703 to 2,692 s each on 32 vCPUs (AMD EPYC).", "relaxation of the lowest candidates by B3LYP-D4 in C-PCM water, in PySCF, 4 runs (38 atoms): 488 to 1,490 s each on 32 vCPUs (AMD EPYC).", "vibrations by B3LYP-D4 in C-PCM water, in PySCF, 14 runs (26 to 38 atoms): 820 to 2,628 s each on 32 vCPUs (AMD EPYC, Intel Xeon).", "search by a learned potential (OrbMol-v2) plus a model of solvation, 4 runs (12 to 27 atoms): 41 to 413 s each on 16 vCPUs (AMD EPYC).", "relaxation of the lowest candidates by B3LYP-D4 in C-PCM water, in PySCF, 2 runs (26 to 27 atoms): 74 to 143 s each on 16 vCPUs (AMD EPYC).", "relaxation of the lowest candidates by B3LYP-D4 in C-PCM water, in PySCF, 3 runs (3 to 12 atoms): 17 to 139 s each on 4 vCPUs (AMD EPYC).", "vibrations by B3LYP-D4 in C-PCM water, in PySCF, 3 runs (3 to 12 atoms): 7 to 170 s each on 4 vCPUs (AMD EPYC).", "search by a learned potential (OrbMol-v2) plus a model of solvation, 2 runs (3 to 4 atoms): 10 to 60 s each on 4 vCPUs (AMD EPYC).", "def2-TZVPD single points in PySCF, in four functionals in SMD water, and in ωB97M-V also in C-PCM and a vacuum, 5 runs (38 atoms): 856 to 1,266 s each on 16 vCPUs (AMD EPYC, Intel Xeon).", "def2-TZVPD single points in PySCF, in four functionals in SMD water, and in ωB97M-V also in C-PCM and a vacuum, 2 runs (26 to 27 atoms): 373 to 641 s each on 8 vCPUs (AMD EPYC).", "def2-TZVPD single points in PySCF, in four functionals in SMD water, and in ωB97M-V also in C-PCM and a vacuum, 3 runs (3 to 12 atoms): 18 to 158 s each on 4 vCPUs (AMD EPYC, Intel Xeon)."]}